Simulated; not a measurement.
{"formula": "CoSb2O3I2", "space_group": "P-1", "property": "band gap", "method": {"name": "HSE06, without phonons or spin–orbit coupling, but for the values that name the coupling", "program": "dft", "known_error": "In our tests on 44 magnetic insulators of 3d metals, HSE06 missed the measured gap, mostly an edge of absorption, by 0.7 eV on average, and was usually too wide."}, "notes": ["HSE06's band edges were sought on its k-mesh, at points where the ground state's bands lie at or near their edges, and where its own levels pointed to a narrower gap. So a place that symmetry doesn't fix is usually taken from those bands, and is only rough.", "Excitations within a partly filled d shell can absorb light far below this gap.", "That is with the moments along c, and is only an estimate, since a magnet's band edges may be other states in the two methods.", "Coordinates of k are in the reciprocal axes of the conventional cell.", "The remaining notes are on the crystal's structure and ground state.", "r²SCAN+U+rVV10 can choose the wrong magnetic order, or give one to a crystal that really has none."], "caution": "The crystal's structure or ground state is in some doubt; see the notes after the results.", "structure": {"cell": {"a": 5.16, "b": 8.42, "c": 8.814, "alpha": 79, "beta": 83.84, "gamma": 89.39}, "sites": [["Co", "2i", 0.0464, 0.2539, 0.4951], ["Sb", "2i", 0.4086, 0.9267, 0.6804], ["Sb", "2i", 0.413, 0.5014, 0.6813], ["O", "2i", 0.2788, 0.443, 0.4824], ["O", "2i", 0.2789, 0.7289, 0.6083], ["O", "2i", 0.2806, 0.0678, 0.4817], ["I", "2i", 0.1555, 0.8115, 0.2076], ["I", "2i", 0.2425, 0.3257, 0.1277]], "relaxed_in": "r²SCAN+U+rVV10 (U = 2.3 eV on Co)", "starting_structure": "a calculated one from the Open Quantum Materials Database"}, "values": {"band_gap_eV": 3.02, "gap_type": "indirect", "valence_top_at": "zone-boundary point k = (0.5, 0, 0.5)", "conduction_bottom_at": "near k = (0, 0.2, 0.53)", "least_direct_gap_eV": 3.25, "least_direct_gap_at": "near k = (0.5, 0, 0.11)", "band_gap_with_spin_orbit_eV": 2.88, "sizes_of_the_largest_moments_within_atomic_spheres_μB": {"Co": 2.52}}, "ground_state": {"method": "r²SCAN+U+rVV10", "program": "dft", "energy_above_hull_meV_per_atom": 0, "band_gap_eV": 2.48, "band_gap_with_spin_orbit_eV": 2.34, "magnetic_order": "antiferromagnetic"}, "notes_on_the_results": {"notes": ["The gap with spin–orbit coupling is HSE06's, less the 0.14 eV that the coupling takes from the gap in r²SCAN+U+rVV10 on this structure.", "The remaining notes are on the crystal's structure and ground state.", "The lowest calculated mixture of competing phases rests on the fitted energy of Co, with which that metal's compounds are usually off by 0.1 eV for each of its atoms, and seldom by over 0.3. Alloys and other metal-rich compounds of Co are left out in r²SCAN+U+rVV10, and one of them might lower the mixture."]}, "run_times": {"this_property": ["HSE06 single point with band energies (16 atoms, 24 k-points, bands at 9 k-points, spin-polarised): 2.7 min on 16 vCPUs (Intel Xeon)."]}}